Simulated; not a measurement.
{"formula": "BaSn3S6", "space_group": "P2_1/m", "property": "Mössbauer parameters", "of": {"nucleus": "119Sn"}, "method": {"name": "r²SCAN+rVV10", "program": "dft", "known_error": "In our tests its isomer shifts missed 27 measured ones by 0.12 mm/s on average, and its splittings were typically a quarter off, and too large for tin(II)."}, "notes": ["The parameters are for atoms at rest. Velocities are for the γ ray of 23.87 keV. The splitting has the sign of eQVzz, for the excited level's tabulated quadrupole moment Q of −132 mb (Stone, IAEA, INDC(NDS)-0833, 2021). A site's number counts its element's sites in the structure's order.", "The isomer shift is against CaSnO₃ or SnO₂, from the density at the nucleus by a straight line that is fitted to the measured shifts of 27 sites. How well it ranks similar crystals hasn't been tested.", "Spin–orbit coupling is left out, which can move the gradients at and beside Sn. In our tests it moved some heavy elements' by next to nothing, and Bi's in Bi₂Se₃ by over half.", "Where the asymmetry is near 1, the signs and Vzz's axis say little."], "caution": "The crystal's structure or ground state is in some doubt; see the notes after the results.", "values": {"sites": {"Sn1": {"isomer_shift_mm_per_s": 1.18, "quadrupole_splitting_mm_per_s": -0.33, "Vzz_1e21_V_per_m2": 3.56, "asymmetry": 0.81, "Vzz_axis": "at 84° to its shortest bond (to S)"}, "Sn2": {"isomer_shift_mm_per_s": 1.4, "quadrupole_splitting_mm_per_s": 0.92, "Vzz_1e21_V_per_m2": -10.8, "asymmetry": 0.39, "Vzz_axis": "towards a neighbouring S"}, "Sn3": {"isomer_shift_mm_per_s": 3.38, "quadrupole_splitting_mm_per_s": 0.88, "Vzz_1e21_V_per_m2": -10.6, "asymmetry": 0.07, "Vzz_axis": "towards a neighbouring S"}}, "mean_isomer_shift_mm_per_s": 1.99}, "structure": {"cell": {"a": 11.617, "b": 3.894, "c": 11.729, "beta": 112.77}, "sites": [["Ba", "2e", 0.1353, 0.25, 0.3906], ["Sn", "2e", 0.2324, 0.25, 0.7704], ["Sn", "2e", 0.471, 0.25, 0.3415], ["Sn", "2e", 0.8558, 0.25, 0.9909], ["S", "2e", 0.0384, 0.25, 0.8111], ["S", "2e", 0.2573, 0.25, 0.1775], ["S", "2e", 0.4464, 0.25, 0.7447], ["S", "2e", 0.6306, 0.25, 0.5591], ["S", "2e", 0.6751, 0.25, 0.0732], ["S", "2e", 0.8547, 0.25, 0.3921]], "relaxed_in": "r²SCAN+rVV10", "starting_structure": "a calculated one from the Alexandria database"}, "ground_state": {"method": "r²SCAN+rVV10", "program": "dft", "energy_above_hull_meV_per_atom": 64, "magnetic_order": "none"}, "notes_on_the_results": {"notes": ["By Löwdin's projections, Sn1's valence shell holds 1.18 s and 1.95 p electrons, of which the p orbital along the axis of Vzz holds 0.64 electrons, and the two across it 0.65 each on average; Sn2's valence shell holds 1.22 s and 1.94 p electrons, of which the p orbital along the axis of Vzz holds 0.68 electrons, and the two across it 0.63 each on average; Sn3's valence shell holds 1.77 s and 1.74 p electrons, of which the p orbital along the axis of Vzz holds 0.65 electrons, and the two across it 0.55 each on average. These counts move charge from anions to cations, so they compare only between sites with like neighbours, and to about 0.03 electron. In our tests an imbalance of under 0.2 electron followed the gradient poorly. In a few test crystals an s electron was worth about +3.6 mm/s of shift, and a p electron −0.4.", "The remaining notes are on the crystal's structure and ground state.", "At its size, the gap in r²SCAN+rVV10 is typically 20 to 40% too narrow, by our tests, and can be under half the real one."]}, "run_times": {"this_property": ["r²SCAN+rVV10 single point with electric field gradients (20 atoms, 90 k-points): 14 s on 16 vCPUs (AMD EPYC).", "r²SCAN+rVV10 single point (20 atoms, 90 k-points): 19 s on 16 vCPUs (AMD EPYC).", "Together these used 8.8 vCPU-minutes."]}}